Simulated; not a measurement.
{"formula": "Sm3NbO4S3", "space_group": "Pna2_1", "property": "Bader charges", "method": {"name": "r²SCAN, with Bader's analysis of the density", "program": "our DFT code", "known_error": "In our tests on ten compounds of lanthanides with 4f in the core, our DFT code's charge on the lanthanide was 0.03 to 0.08 e higher than VASP's, and no other element's differed by more."}, "notes": ["Sites are numbered by element in the order of the structure's list, and are given only where an element's atoms differ by 0.05 e or more.", "A Bader charge is not an oxidation state: in a salt it's usually smaller, and in an alloy it also counts how the atoms share the space.", "Our own script averages the atoms' charges, and gives any maximum of the density on a bond between two like atoms of a non-metal or metalloid to those atoms.", "The remaining notes are on the crystal's structure and ground state.", "Sm is calculated as trivalent, with its 4f electrons held in the core, so their moment and levels are left out. Its PAW file is pslibrary's, regenerated with an added f projector that was set by agreement with VASP.", "Sm's empty 4f level may really lie below the conduction band, and narrow the gap.", "The gap in r²SCAN is usually too narrow, unless a real 4f level lies inside it."], "structure": {"cell": {"a": 6.704, "b": 14.314, "c": 7.672}, "sites": [["Sm", "4a", 0.2178, 0.1555, 0], ["Sm", "4a", 0.2226, 0.9174, 0.2436], ["Sm", "4a", 0.2284, 0.1663, 0.4886], ["Nb", "4a", 0.1774, 0.9273, 0.7569], ["O", "4a", 0.1172, 0.8656, 0.9705], ["O", "4a", 0.1236, 0.8876, 0.5252], ["O", "4a", 0.1328, 0.0725, 0.2552], ["O", "4a", 0.1419, 0.0613, 0.7376], ["S", "4a", -0.0014, 0.7283, 0.2527], ["S", "4a", 0.0287, 0.4925, 0.4659], ["S", "4a", 0.0497, 0.2979, 0.2347]], "relaxed_in": "r²SCAN", "starting_structure": "a measured one from the Crystallography Open Database"}, "values": {"mean_charges_e": {"Sm": 2.11, "Nb": 2.64, "O": -1.28, "S": -1.28}, "charges_of_unlike_sites_e": {"O1": -1.26, "O2": -1.26, "O3": -1.32, "O4": -1.29, "S1": -1.34, "S2": -1.26, "S3": -1.24}, "mean_basin_volumes_Å3": {"Sm": 15.8, "Nb": 10.4, "O": 12.7, "S": 25.2}}, "ground_state": {"method": "r²SCAN", "program": "our DFT code", "energy_above_hull_meV_per_atom": 0, "magnetic_order_without_4f_moments": "none"}, "run_times": {"this_property": ["Our DFT code, r²SCAN single point with Bader charges (44 atoms, 60 k-points): 54 s on 16 vCPUs (AMD EPYC)."]}}